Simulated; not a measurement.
{"formula": "Tl2Cu2SnS4", "space_group": "Ibam", "property": "the band gap in the modified Becke–Johnson potential, a semilocal stand-in for a hybrid", "method": {"name": "the mBJ potential, starting from the crystal as relaxed in r²SCAN", "program": "VASP 6.6.1", "run_in": "mBJ", "in_general": "Tran and Blaha's potential (2009) is made for gaps. It is self-consistent on the ground state's structure and magnetic order, without spin–orbit coupling. In our tests against measured gaps, it erred by 0.2 eV without bias for 29 common s–p semiconductors, where r²SCAN was 0.55 too low. mBJ averaged 0.7 too low for wide-gap insulators, 0.4 for empty d shells and 1.3 for copper(I). Open d shells can be far off. VASP gives the potential and its levels, and our own scripts find the band edges.", "caveats": ["The authors of mBJ fitted its two parameters to the measured band gaps of 23 solids, and this crystal may have been among them."]}, "values": {"band_gap_in_mBJ_in_eV": 0.76, "excess_of_the_least_direct_gap_over_the_band_gap_in_mBJ_in_eV": 0.32}, "structure": {"cell": {"a": 5.29, "b": 11.503, "c": 13.614}, "sites": [["Tl", "8j", 0.2364, 0.3789, 0], ["Cu", "8g", 0, 0.2748, 0.25], ["Sn", "4a", 0, 0, 0.25], ["S", "16k", 0.2328, 0.1308, 0.1448]], "relaxed_in": "r²SCAN", "starting_structure": "a measured one from the Crystallography Open Database"}, "notes_on_the_results": {"notes": ["Band gap in mBJ, by VASP, on the structure that r²SCAN gave: 0.76 eV, indirect, from a point near k = (0.36, 0, 0) to Γ. The least direct gap is 1.08 eV, at Γ. Here k is in the reciprocal axes of the conventional cell.", "The potential's strength c, which follows from the cell's mean of |∇ρ|/ρ, is 1.25. Becke and Johnson's own potential has c = 1.", "Band gap in r²SCAN itself, by our DFT code in the ground state: 0.43 eV, indirect, from a point near k = (0.35, 0, 0) to Γ."]}, "run_times": {"this_calculation": ["VASP, mBJ ground state and band-edge search (18 atoms, 72 k-points): 22 min on 16 vCPUs (AMD EPYC)."]}}